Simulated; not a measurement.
{"formula": "RhPt3Cu", "space_group": "P2_1/m", "property": "electric field gradients and quadrupole couplings", "method": {"name": "r²SCAN", "program": "dft", "known_error": "These runs use the DFT code's usual PAW data, as the ground state did."}, "notes": ["The gradients are for atoms at rest. Vzz is the tensor's principal value of largest size. A coupling is the size of eQVzz/h, for the isotope's tabulated quadrupole moment Q (Stone, IAEA, INDC(NDS)-0833, 2021). A site's number counts its element's sites in the structure's order.", "Spin–orbit coupling is left out, which can move the gradients at and beside Pt. In our tests it moved some heavy elements' by next to nothing, and Bi's in Bi₂Se₃ by over half.", "The gradients are those of the magnetic state, whose order, uneven filling of the orbitals or slight distortion can give a site a gradient or an asymmetry that the structure's symmetry forbids. Where it makes a site's atoms differ, the largest is given. An NQR line leaves out the hyperfine field of that order, which would split it.", "The remaining notes are on the crystal's structure and ground state.", "The magnetic orders were compared without spin–orbit coupling, which is strong on Rh, and can change which is lowest.", "r²SCAN can give a metal moments that are too large, or that the real one lacks, and can choose the wrong order."], "caution": "Some of these results are doubtful; see the notes after them.", "structure": {"cell": {"a": 4.691, "b": 4.526, "c": 7.172, "beta": 108.89}, "sites": [["Rh", "2e", 0.131, 0.25, 0.1026], ["Pt", "2e", 0.3311, 0.25, 0.4919], ["Pt", "2e", 0.5399, 0.25, 0.9035], ["Pt", "2e", 0.9412, 0.25, 0.7019], ["Cu", "2e", 0.7327, 0.25, 0.301]], "relaxed_in": "r²SCAN", "starting_structure": "a calculated one from the Alexandria database"}, "values": {"sites": {"Rh": {"Vzz_1e21_V_per_m2": 1.4, "asymmetry": 0.99}, "Pt1": {"Vzz_1e21_V_per_m2": 2.63, "asymmetry": 0.17, "Vzz_axis": "at 18° to its shortest bond (to Rh)"}, "Pt2": {"Vzz_1e21_V_per_m2": 3.98, "asymmetry": 0.09, "Vzz_axis": "along its bonds to Pt and Rh"}, "Pt3": {"Vzz_1e21_V_per_m2": 4.1, "asymmetry": 0.03, "Vzz_axis": "along its bonds to Cu and Rh"}, "Cu": {"Vzz_1e21_V_per_m2": 0.8, "asymmetry": 0.61, "isotope": "63Cu", "quadrupole_coupling_size_MHz": 4.27, "highest_NQR_line_MHz": 2.26}}}, "ground_state": {"method": "r²SCAN", "program": "dft", "energy_above_hull_meV_per_atom": 89, "magnetic_order": "ferromagnetic", "kind_of_order_is_decided_in_this_method": false}, "notes_on_the_results": {"notes": ["By Löwdin's projections in the DFT code, Pt1's d orbitals hold 9.00 electrons, and dxy + dx²−y² − (dxz + dyz)/2 − dz² is +0.07, with z along the axis of Vzz; Pt2's d orbitals hold 8.96 electrons, and dxy + dx²−y² − (dxz + dyz)/2 − dz² is +0.11, with z along the axis of Vzz; Pt3's d orbitals hold 8.96 electrons, and dxy + dx²−y² − (dxz + dyz)/2 − dz² is +0.04, with z along the axis of Vzz. These counts move charge from anions to cations, so they compare only between sites with like neighbours, and to about 0.03 electron. A positive imbalance makes Vzz more positive, but uneven p orbitals, which aren't counted, often outweigh it.", "The gradient at Pt1, Pt2 and Pt3 is what is left of large parts that cancel.", "At Rh and Cu, a coarser mesh of k-points may change the gradient by up to a quarter, or by 0.04 × 10²¹ V/m² where it is small.", "We haven't compared a gradient at Pt1, Pt2 and Pt3 with measurement, so the known error doesn't cover it.", "Where the asymmetry is near 1, Vzz's sign and axis say little.", "The remaining notes are on the crystal's structure and ground state.", "The magnetic order is undecided, since the lowest states are too close to rank with confidence."]}, "run_times": {"this_property": ["r²SCAN single point with electric field gradients (10 atoms, 2,700 k-points, spin-polarised): 2.8 min on 16 vCPUs (Intel Xeon).", "r²SCAN single point with electric field gradients on a coarser k-mesh as a check (10 atoms, 1,260 k-points, spin-polarised): 74 s on 16 vCPUs (Intel Xeon).", "r²SCAN single point (10 atoms, 648 k-points, spin-polarised): 99 s on 16 vCPUs (AMD EPYC).", "Together these used 91 vCPU-minutes."]}}